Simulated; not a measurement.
{"formula": "HgGeS", "space_group": "P3m1", "property": "Seebeck coefficient against doping and temperature", "of": {"carriers": "electrons"}, "method": {"name": "Boltzmann equation at a constant relaxation time, on HSE06's bands with spin–orbit coupling, as our own script fitted them to its levels and r²SCAN's", "program": "The DFT code and BoltzTraP2 26.3.1", "known_error": "In our tests on 16 doped crystals with gaps under 1 eV in r²SCAN, it missed 66 measured coefficients by 20 μV/K in the median, and nine in ten by under 70."}, "notes": ["BoltzTraP2 interpolated the bands from 523 k-points that symmetry leaves distinct, and misses further points near the edges by about 1 meV.", "Each mass is that of one parabolic band with as many electrons and the same conductivity or Seebeck coefficient. Those are of the electrons alone, and count the undoped crystal's own among them.", "The values without an axis are for grains of all orientations side by side.", "While one sign of carrier conducts, the coefficient depends on how the relaxation time changes with energy, and not on its length. The second set of values has scattering in proportion to the density of states, which in doped crystals missed measurements by more, nearly always falling short, and sometimes had the wrong sign.", "The highest power factor is sought among the dopings of 10¹⁷ to 10²¹ per cm³ that give the coefficient the carriers' own sign, and leave the Fermi level within 0.5 eV of the gap.", "Doping only moves the Fermi level in the static crystal's bands, which is crude at 10²¹ per cm³. Phonon drag and polarons are left out, and whether the crystal can be so doped or so heated isn't calculated.", "The remaining notes are on the crystal's structure and ground state.", "Without spin–orbit coupling, a narrow gap in r²SCAN+rVV10 of a compound of Sb, Te, Hg or Tl can be too wide as well as too narrow."], "caution": "Some of these results are doubtful; see the notes after them.", "structure": {"cell": {"a": 3.438, "c": 7.331}, "sites": [["Hg", "1a", 0, 0, 0], ["Ge", "1b", "1/3", "2/3", 0.3986], ["S", "1c", "2/3", "1/3", 0.5833]], "relaxed_in": "r²SCAN+rVV10", "starting_structure": "a calculated one from the Alexandria database"}, "values": {"net_doping_per_cm3": [1e+18, 1e+19, 1e+20, 1e+21], "seebeck_coefficient_microvolt_per_K": {"300 K": [-425, -232, -79, null], "600 K": [-514, -318, -139, -46], "900 K": [-461, -370, -185, -69]}, "seebeck_coefficient_with_scattering_by_density_of_states_microvolt_per_K": {"300 K": [-375, -187, -51, null], "600 K": [-464, -269, -98, 11], "900 K": [-489, -317, -133, 3]}, "seebeck_coefficient_by_axis_microvolt_per_K": {"a": {"300 K": [-424, -232, -78, null], "600 K": [-514, -318, -139, -42], "900 K": [-507, -370, -184, -64]}, "c": {"300 K": [-425, -233, -80, null], "600 K": [-516, -320, -142, -60], "900 K": [-293, -372, -191, -89]}}, "conductivity_over_relaxation_time_1e18_per_ohm_m_s": {"300 K": [0.16, 1.6, 15, null], "600 K": [0.15, 1.5, 15, 110], "900 K": [0.18, 1.5, 14, 100]}, "conductivity_over_relaxation_time_by_axis_1e18_per_ohm_m_s": {"a": {"300 K": [0.2, 1.9, 19, null], "600 K": [0.19, 1.9, 18, 120], "900 K": [0.22, 1.8, 17, 120]}, "c": {"300 K": [0.088, 0.88, 8.4, null], "600 K": [0.085, 0.85, 8.2, 68], "900 K": [0.12, 0.82, 8.0, 67]}}, "undoped_seebeck_coefficient_microvolt_per_K": {"600 K": -259, "900 K": -176}, "undoped_seebeck_coefficient_with_scattering_by_density_of_states_microvolt_per_K": {"600 K": -752, "900 K": -513}, "undoped_seebeck_coefficient_by_axis_microvolt_per_K": {"a": {"600 K": -577, "900 K": -369}, "c": {"600 K": 346, "900 K": 226}}, "undoped_conductivity_over_relaxation_time_1e18_per_ohm_m_s": {"600 K": 0.0027, "900 K": 0.097}, "undoped_conductivity_over_relaxation_time_by_axis_1e18_per_ohm_m_s": {"a": {"600 K": 0.0026, "900 K": 0.098}, "c": {"600 K": 0.0028, "900 K": 0.094}}, "undoped_carriers_of_each_sign_per_cm3": {"600 K": 1.2e+16, "900 K": 4.5e+17}, "fermi_level_above_the_conduction_band_bottom_eV": {"300 K": [-0.06, 0.0, 0.13, null], "600 K": [-0.18, -0.06, 0.11, 0.49], "900 K": [-0.31, -0.14, 0.08, 0.47]}, "conductivity_mass_in_electron_masses": {"300 K": [0.18, 0.18, 0.19, null], "600 K": [0.18, 0.18, 0.19, 0.27], "900 K": [0.19, 0.19, 0.2, 0.28]}, "seebeck_mass_in_electron_masses": {"300 K": [0.59, 0.59, 0.59, null], "600 K": [0.59, 0.59, 0.59, 0.78], "900 K": [0.6, 0.6, 0.61, 0.79]}, "highest_power_factor_over_relaxation_time_1e10_W_per_m_K2_s": {"300 K": 11, "600 K": 28, "900 K": 51}, "doping_at_that_power_factor_per_cm3": {"300 K": 4e+19, "600 K": 1e+20, "900 K": 2e+20}, "seebeck_coefficient_at_that_power_factor_microvolt_per_K": {"300 K": -136, "600 K": -139, "900 K": -135}, "gap_of_these_bands_eV": 0.94}, "ground_state": {"method": "r²SCAN+rVV10", "program": "dft", "energy_above_hull_meV_per_atom": 83, "magnetic_order": "none"}, "notes_on_the_results": {"notes": ["The bands are r²SCAN's, corrected by a fit to HSE06's own levels at 65 k-points. Near the edges the fit misses a point that is left out of it by about 2 meV, on average.", "The bands have a gap of 0.94 eV, against a gap of 0.75 eV in r²SCAN with spin–orbit coupling.", "Within 0.3 eV of their bottom, the conduction bands have minima at M (3 valleys). Valleys with a barrier of under 15 meV between them count as one.", "The undoped crystal's own electrons and holes change the coefficient by 10 μV/K or more up to 10¹⁸ per cm³ at 900 K, and the second set's often at heavier doping and lower temperature too. Those values hang on the gap, and on giving electrons and holes the same relaxation time.", "The undoped values hang on the gap, and the coefficient above all on the assumption that electrons and holes have the same relaxation time. At 600 K they hold only for a perfect crystal, since a real one's defects can outnumber so few carriers. At 300 K the gap is too wide for the sums to give them.", "A null Seebeck coefficient at one doping is where the Fermi level would lie over 0.5 eV beyond the gap, which wasn't calculated."]}, "run_times": {"this_property": ["r²SCAN single point, 2 runs (3 atoms): 7 s (196 k-points) and 9 s (605 k-points) on 4 vCPUs (AMD EPYC).", "r²SCAN single point with band energies, 3 runs (3 atoms, 405 k-points): from 5 s (bands at 21 k-points) to 13 s (bands at 214 k-points) on 4 vCPUs (AMD EPYC), summing to 25 s.", "r²SCAN+SOC single point with band energies, 5 runs (3 atoms, 243 k-points): from 10 s (bands at 17 k-points) to 17 s (bands at 68 k-points) on 4 vCPUs (AMD EPYC), summing to 64 s.", "r²SCAN+SOC single point with band energies, 2 runs (3 atoms, 243 k-points): 14 s (bands at 208 k-points) and 14 s (bands at 257 k-points) on 16 vCPUs (AMD EPYC).", "Gaussian-process model of a hybrid's correction to the bands, 3 runs: 1 to 2 s each on 4 vCPUs (AMD EPYC), summing to 4 s.", "HSE06+SOC single point with band energies, 2 runs (3 atoms, 108 k-points, light settings): 56 s (bands at 28 k-points) and 3.4 min (bands at 20 k-points) on 16 vCPUs (AMD EPYC).", "BoltzTraP2, band interpolation and Boltzmann transport (3 atoms, 6 bands, 523 irreducible k-points): 41 s on 4 vCPUs (AMD EPYC).", "BoltzTraP2, band interpolation and search for valleys (3 atoms, 6 bands, 523 irreducible k-points): 37 s on 4 vCPUs (AMD EPYC).", "Together these used 89 vCPU-minutes."]}}